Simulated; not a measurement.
{"formula": "Ba2LaTeO6", "space_group": "I4/m", "property": "electric field gradients and quadrupole couplings", "method": {"name": "r²SCAN", "program": "dft", "known_error": "In our tests on 74 crystals, none a known magnet or with a U, 83 quadrupole couplings lay typically 10% from the measured ones, but small ones can be far off, and in four salts with nearly degenerate d orbitals Fe's Mössbauer splittings were mostly 1.6 to 3 times too large."}, "notes": ["The gradients are for atoms at rest. Vzz is the tensor's principal value of largest size. A coupling is the size of eQVzz/h, for the isotope's tabulated quadrupole moment Q (Stone, IAEA, INDC(NDS)-0833, 2021). A site's number counts its element's sites in the structure's order.", "Spin–orbit coupling is left out, which can move the gradients at and beside Te. In our tests it moved some heavy elements' by next to nothing, and Bi's in Bi₂Se₃ by over half.", "The gradients are those of the magnetic state, whose order, uneven filling of the orbitals or slight distortion can give a site a gradient or an asymmetry that the structure's symmetry forbids. Where it makes a site's atoms differ, the largest is given. An NQR line leaves out the hyperfine field of that order, which would split it.", "The remaining notes are on the crystal's structure and ground state.", "Without a U, r²SCAN can turn an insulating oxide or halide with moments into a metal.", "r²SCAN can give a metal moments that are too large, or that the real one lacks, and can choose the wrong order."], "caution": "Some of these results are doubtful; see the notes after them.", "structure": {"cell": {"a": 6.147, "c": 8.845}, "sites": [["Ba", "4d", 0, 0.5, 0.25], ["La", "2a", 0, 0, 0], ["Te", "2b", 0, 0, 0.5], ["O", "4e", 0, 0, 0.266], ["O", "8h", 0.2156, 0.3206, 0]], "relaxed_in": "r²SCAN", "starting_structure": "a calculated one from the Open Quantum Materials Database"}, "values": {"sites": {"Ba": {"Vzz_1e21_V_per_m2": -10.3, "asymmetry": 0.0, "isotope": "137Ba", "quadrupole_coupling_size_MHz": 58.6, "highest_NQR_line_MHz": 29.3}, "La": {"Vzz_1e21_V_per_m2": 0.36, "asymmetry": 0.0, "Vzz_axis": "along c (towards a neighbouring O)", "isotope": "139La", "quadrupole_coupling_size_MHz": 1.78, "highest_NQR_line_MHz": 0.381}, "Te": {"Vzz_1e21_V_per_m2": 0.33, "asymmetry": 0.0}, "O1": {"Vzz_1e21_V_per_m2": 6.31, "asymmetry": 0.0, "isotope": "17O", "quadrupole_coupling_size_MHz": 3.91, "highest_NQR_line_MHz": 1.17}, "O2": {"Vzz_1e21_V_per_m2": 7.28, "asymmetry": 0.16, "isotope": "17O", "quadrupole_coupling_size_MHz": 4.51, "highest_NQR_line_MHz": 1.35}}}, "ground_state": {"method": "r²SCAN", "program": "dft", "energy_above_hull_meV_per_atom": 139, "magnetic_order": "ferromagnetic", "kind_of_order_is_decided_in_this_method": false}, "notes_on_the_results": {"notes": ["At Ba, Te, O1 and O2, a coarser mesh of k-points may change the gradient by up to a quarter, or by 0.04 × 10²¹ V/m² where it is small.", "The remaining notes are on the crystal's structure and ground state.", "The magnetic order is undecided, since no order with opposed spins was tried.", "By the formula's charges, its Te has a partly filled s shell, so in the real crystal those ions may split into two valences, and have no moments. In our tests the lowest forms of BaBiO₃, SrBiO₃ and BiO₂ had two Bi sites and no moments."]}, "run_times": {"this_property": ["r²SCAN single point with electric field gradients, 2 runs (10 atoms, spin-polarised): 26 s (1,152 k-points) and 42 s (2,400 k-points) on 16 vCPUs (AMD EPYC)."]}}